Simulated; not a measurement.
{"formula": "SrMg2Cu2Ge2", "space_group": "R-3m", "property": "optical response and colour of a metal", "method": {"name": "r²SCAN", "program": "dft", "known_error": "In our tests on 21 metals, its reflectance near 633 nm missed the measured one by 4 percentage points in the median, but by 19 to 28 in copper, TiN and AuAl₂, and in an earlier test by 38 in VN."}, "notes": ["The spectrum is that of independent particles, without local fields or spin–orbit coupling. The free electrons' damping isn't calculated, but taken as 0.1 eV. The transitions between bands are smeared by 0.1 eV, and their lifetimes, which would smooth peaks and dips, are left out.", "A reflectance is a flat surface's at normal incidence, and the colour is that of its mirror reflection in daylight. They and ε are means over polarisations. The film is free-standing and has that mean ε, and the sunlight is AM1.5G. The sphere is far smaller than the wavelength, and a value for a range is a mean over photon energy.", "r²SCAN puts the filled d bands of Cu too high, so any transitions from them begin too low, in a true metal by some tenths of an eV.", "The lowest plasmon is taken as the first energy at which ε₁ rises through zero with an ε₂ under 2, or under 5 if that zero is sharp. The strongest peak of energy loss can lie far higher."], "structure": {"cell": {"a": 4.292, "c": 25.754}, "sites": [["Sr", "3a", 0, 0, 0], ["Mg", "6c", 0, 0, 0.1348], ["Cu", "6c", 0, 0, 0.4259], ["Ge", "6c", 0, 0, 0.2477]], "relaxed_in": "r²SCAN", "starting_structure": "a calculated one from the Alexandria database"}, "values": {"unscreened_plasma_energy_of_free_electrons_eV": 3.71, "least_unscreened_plasma_energy_over_polarisations_eV": 2.82, "polarisation_of_plasmon_and_onset": "across c", "lowest_plasmon_eV": 1.01, "interband_onset_eV": null, "width_of_clear_window_above_plasmon_eV": 0.0, "reflectance_percent": {"450 nm": 46, "550 nm": 45, "633 nm": 44, "650 nm": 43}, "permittivity_at_633_nm": {"ε1": 13, "ε2": 14}, "interband_ε2": {"0.5 eV": 6.8, "0.75 eV": 3.3, "1 eV": 1.5, "1.25 eV": 5.2, "1.5 eV": 11, "2 eV": 14, "3 eV": 23, "5 eV": 7.2}, "colour_CIELAB": {"L*": 72, "a*": 1, "b*": -2, "C*": 3}, "sunlight_absorbed_by_an_opaque_piece_percent": 56, "daylight_through_a_10_nm_film_percent": 28, "width_of_hyperbolic_range_eV": 0.11, "absorption_of_a_small_sphere_in_water_um2_per_um3": {"400 to 700 nm": 9.2, "700 to 1350 nm": 5.5}, "mean_interband_ε2_from_800_to_2500_nm": 5.0}, "ground_state": {"method": "r²SCAN", "program": "dft", "energy_above_hull_meV_per_atom": 16, "magnetic_order": "none"}, "notes_on_the_results": {"notes": ["The free electrons' plasma energy is 3.71 eV (4.1 across c and 2.8 along c). The plasmon is given for light polarised across c, where the crystal conducts best. With the transitions between bands, the lowest plasmon lies at 1.01 eV, where that polarisation's ε₁ rises through zero and ε₂, with the free electrons' part, is 3.7. With such a loss a zero counts only if its width is under a fifth of its energy, and this one's width is 0.13 eV, which depends on the assumed damping. By axis, the lowest plasmons are: 1.01 eV across c and 0.76 eV along c.", "Up to 8 eV, the mean ε₂ of the transitions between bands has a local peak of 22 at 3.0 eV. For light polarised across c, the ε₂ of the transitions between bands is already over 1 at 0.3 eV, the lowest energy that is looked at, so no onset is given. It is over 1 at the plasmon, so no clear window, in which it would stay under 1, opens there.", "At 633 nm, depending on the polarisation, it reflects 46% across c and 39% along c, a contrast of 7 points.", "Between 0.5 and 5 eV, a small sphere of it in water absorbs with its most prominent peak at 0.96 eV, where its cross-section for each volume is 17 μm² per μm³ and ε is −2.8 + 4.1i for the polarisation that absorbs most. By 5 eV that cross-section has risen further, to 73. The sphere's plasmon needs ε₁ near −3.5 and a small ε₂.", "From 0.82 eV to 0.93 eV the crystal is hyperbolic: ε₁ is negative for one polarisation and positive for another, and in both larger in size than ε₂. The loss matters least at 0.85 eV, where ε is −10 + 5.8i across c and 3.1 + 1.6i along c. Its lower end is set by the positive ε₁, and just beyond it ε is 1.8 + 1.8i along c. Its upper end is set by the negative ε₁, and just beyond it ε is −4.0 + 4.3i across c."]}, "run_times": {"this_property": ["r²SCAN single point with independent-particle optics (7 atoms, 400 k-points, 94 bands, k·p interpolation between the k-points): 56 s on 4 vCPUs (AMD EPYC)."]}}